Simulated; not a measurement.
{"formula": "Nb6MoCr", "space_group": "I4/mmm", "property": "Bader charges", "method": {"name": "r²SCAN, with Bader's analysis of the density", "program": "our DFT code", "known_error": "In our tests on over 100 crystals, our DFT code's and VASP's mean charges of an element differed by 0.01 e in the median, and by about 0.3 e at most, in perchlorates, where our DFT code's match a calculation with all the electrons."}, "notes": ["Sites are numbered by element in the order of the structure's list, and are given only where an element's atoms differ by 0.05 e or more.", "A Bader charge is not an oxidation state: in a salt it's usually smaller, and in an alloy it also counts how the atoms share the space.", "Our own script averages the atoms' charges, and gives any maximum of the density on a bond between two like atoms of a non-metal or metalloid to those atoms.", "Electrons between the atoms, as in an electride, count as an atom's unless the density has a maximum there.", "The remaining notes are on the crystal's structure and ground state.", "r²SCAN puts the magnetic metals Cr, Fe and Co too low in energy beside many of their compounds, so one that has been made can seem unstable, most of all where that element is among its competing phases.", "r²SCAN can give a metal moments that are too large, or that the real one lacks, and can choose the wrong order."], "values": {"mean_charges_e": {"Nb": 0.16, "Mo": -0.75, "Cr": -0.19}, "charges_of_unlike_sites_e": {"Nb1": 0.0, "Nb2": 0.24}, "mean_basin_volumes_Å3": {"Nb": 17.1, "Mo": 19.1, "Cr": 14.6}}, "structure": {"cell": {"a": 4.568, "c": 13.054}, "sites": [["Nb", "4e", 0, 0, 0.2514], ["Nb", "8g", 0, 0.5, 0.1202], ["Mo", "2a", 0, 0, 0], ["Cr", "2b", 0, 0, 0.5]], "relaxed_in": "r²SCAN", "starting_structure": "a calculated one from the Alexandria database"}, "ground_state": {"method": "r²SCAN", "program": "our DFT code", "energy_above_hull_meV_per_atom": 69, "magnetic_order": "ferromagnetic"}, "run_times": {"this_property": ["Our DFT code, r²SCAN single point with Bader charges (8 atoms, 800 k-points, spin-polarised): 2.0 min on 4 vCPUs (Intel Xeon)."]}}